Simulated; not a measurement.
{"formula": "LaIr3P", "space_group": "I4mm", "property": "Mössbauer parameters", "of": {"nucleus": "193Ir"}, "method": {"name": "r²SCAN", "program": "dft", "known_error": "These runs use's own PAW data, which differ from the ground state's."}, "notes": ["Spin–orbit coupling is left out, which can move the gradients at and beside Ir. In our tests it moved some heavy elements' by next to nothing, and Bi's in Bi₂Se₃ by over half."], "structure": {"cell": {"a": 4.051, "c": 10.631}, "sites": [["La", "2a", 0, 0, 0], ["Ir", "2a", 0, 0, 0.4173], ["Ir", "4b", 0, 0.5, 0.2424], ["P", "2a", 0, 0, 0.6309]], "relaxed_in": "r²SCAN", "starting_structure": "a guess, made by putting other elements into another crystal's structure, and relaxing or resizing it with learned potentials"}, "values": {"sites": {"Ir1": {"isomer_shift_mm_per_s": 1.26, "quadrupole_splitting_mm_per_s": -2.73, "Vzz_1e21_V_per_m2": -17.7, "asymmetry": 0, "Vzz_axis": "along c (towards a neighbouring P)"}, "Ir2": {"isomer_shift_mm_per_s": -0.21, "quadrupole_splitting_mm_per_s": 1.75, "Vzz_1e21_V_per_m2": 11.4, "asymmetry": 0.05, "Vzz_axis": "along c"}}, "mean_isomer_shift_mm_per_s": 0.28}, "ground_state": {"method": "r²SCAN", "program": "dft", "energy_above_hull_meV_per_atom": 33, "magnetic_order": "none"}, "notes_on_the_results": {"notes": ["The parameters are for atoms at rest. Velocities are for the γ ray of 73 keV. The splitting has the sign of eQVzz, for the ground level's tabulated quadrupole moment Q of +751 mb (Stone, IAEA, INDC(NDS)-0833, 2021). A site's number counts its element's sites in the structure's order.", "By Löwdin's projections in the DFT code, Ir1's d orbitals hold 8.04 electrons, and dxy + dx²−y² − (dxz + dyz)/2 − dz² is +0.31, with z along the axis of Vzz; Ir2's d orbitals hold 8.06 electrons, and dxy + dx²−y² − (dxz + dyz)/2 − dz² is −0.17, with z along the axis of Vzz. These counts move charge from anions to cations, so they compare only between sites with like neighbours, and to about 0.03 electron. A positive imbalance makes Vzz more positive, but uneven p orbitals, which aren't counted, often outweigh it.", "The isomer shift is against Ir metal, from the density at the nucleus by a straight line that is fitted to the measured shifts of 7 sites. So few sites make the known error itself unsure, and five of them are complex ions, which we calculated in salts of our own choice."]}, "run_times": {"this_property": ["r²SCAN single point with electric field gradients (5 atoms, 4,608 k-points): 2.1 min on 4 vCPUs (Intel Xeon).", "r²SCAN single point with electric field gradients on a coarser k-mesh as a check (5 atoms, 2,048 k-points): 24 s on 4 vCPUs (Intel Xeon).", "r²SCAN single point (5 atoms, 972 k-points): 17 s on 4 vCPUs (AMD EPYC).", "Together these used 11 vCPU-minutes."]}}